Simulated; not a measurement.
{"formula": "YTe2", "space_group": "C2/m", "property": "Bader charges", "method": {"name": "r²SCAN+rVV10, with Bader's analysis of the density", "program": "our DFT code", "known_error": "In our tests on over 100 crystals, our DFT code's and VASP's mean charges of an element differed by 0.01 e in the median, and by about 0.3 e at most, in perchlorates, where our DFT code's match a calculation with all the electrons."}, "notes": ["Sites are numbered by element in the order of the structure's list, and are given only where an element's atoms differ by 0.05 e or more.", "A Bader charge is not an oxidation state: in a salt it's usually smaller, and in an alloy it also counts how the atoms share the space.", "Our own script averages the atoms' charges, and gives any maximum of the density on a bond between two like atoms of a non-metal or metalloid to those atoms.", "Electrons between the atoms, as in an electride, count as an atom's unless the density has a maximum there.", "The values leave out spin–orbit coupling."], "caution": "The crystal's structure or ground state is in some doubt; see the notes after the results.", "values": {"mean_charges_e": {"Y": 1.78, "Te": -0.89}, "charges_of_unlike_sites_e": {"Te1": -0.61, "Te2": -1.17}, "mean_basin_volumes_Å3": {"Y": 16.2, "Te": 36.7}}, "structure": {"cell": {"a": 11.001, "b": 4.125, "c": 9.121, "beta": 120.07}, "sites": [["Y", "4i", 0.1658, 0, 0.1938], ["Te", "4i", 0.1375, 0, 0.5287], ["Te", "4i", 0.4144, 0, 0.113]], "relaxed_in": "r²SCAN+rVV10", "starting_structure": "a calculated one from the Alexandria database"}, "ground_state": {"method": "r²SCAN+rVV10", "program": "our DFT code", "energy_above_hull_meV_per_atom": 47, "magnetic_order": "none"}, "notes_on_the_results": {"notes": ["The remaining notes are on the crystal's structure and ground state.", "Another structure of this formula, one from Alexandria in space group Immm, lies 26 meV per atom below the crystal.", "The ground state's bands, in r²SCAN+rVV10, touch or overlap only slightly, and that functional can close a real gap."]}, "run_times": {"this_property": ["Our DFT code, r²SCAN+rVV10 single point with Bader charges (6 atoms, 480 k-points): 18 s on 16 vCPUs (Intel Xeon)."]}}